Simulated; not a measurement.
{"title": "A matched pair for the selective deposition of Mo: MoCl₅, with IMe as the inhibitor, on Mo(110) and on SiO₂", "precursor": "MoCl₅ [molybdenum pentachloride]", "inhibitor": "IMe [1,3-dimethylimidazol-2-ylidene]", "co-reactant": "H₂ [hydrogen]", "series": ["Selective deposition: MoCl₅ [molybdenum pentachloride], after each inhibitor, on two surfaces. The first is bare Mo(110), and the second is amorphous SiO₂ with 4.1 OH per nm²"], "method": "Plane-wave PAW DFT, on periodic slabs. Learned potentials quenched any glass and proposed the poses and paths, and r²SCAN+rVV10 refined the lowest, so it gives the structures, bond lengths and charges. The other functionals' energies are single points on those structures, with hybrids only where the slab has a gap. A lower pose or path may exist, and only a few sorts of first reaction were searched. On a layer those were up to three sorts at what is left of the surface, and one attack on the inhibitor.", "known_errors": "Such calculations failed our test of whether they predict a measured selectivity. A kinetic rule, which we fixed beforehand, turned their energies into a call of growth on one surface, on the other, or with no selectivity. It was right for 22 of 50 published cases (44%), where always saying “no selectivity” is right for 25. Of the 25 selective cases it got 6 and had 3 backwards, and it called 9 of the other 25 selective. Where all the functionals agreed it was right for 19 of 38. On 24 further cases it got 11, as does that same guess. This tests the slabs, the energies and that rule together, and says nothing of any one energy's accuracy. The simpler comparisons of rates that are given here weren't tested themselves, and neither they nor the methods' agreement should be read as a forecast of whether or where a film grows. Each surface is one small, ideal patch, which is taken to stay as it is. A rate is that of the most reactive site that was found, however scarce, so a face with few such sites can seem as reactive as one with many. Steps, grain boundaries, dirt, later reactions, the precursor's decomposition in the gas and the growth of nuclei are left out, so a ratio of first steps' rates isn't a film's selectivity. This method's transition states missed our check against measurements: r²SCAN+rVV10 put 18 of 19, mostly of small molecules on silicon and metals, lower against the gas than experiments do, and was off by 0.38 eV on average (76% of their mean size, or 3.7 decades in a rate at 250 °C), and rev-vdW-DF2 by 0.30 eV (59%). A second check judged r²SCAN+rVV10's mean errors by pass marks that we fixed beforehand. Its measurements are mostly of small molecules, and its desorptions mostly of weakly bound ones, near 200 K. The 55 free-energy barriers to desorption from metals were 22% off, mostly too high, which passes, but is no better than guessing one value for all (rev-vdW-DF2 was 30% off, mostly too low, and misses). Without Au and Ag r²SCAN+rVV10's error is 32%, which would miss. The 31 on bare oxides and graphite were 18% off, which passes (rev-vdW-DF2 was 29% off, and misses). The 20 prefactors of desorption were 1.5 decades off, mostly too high, which only just passes, but is no better than guessing one value for all. The 16 free-energy barriers to a first reaction on metals were 26% off, mostly too low, which misses (rev-vdW-DF2 was 26% off, mostly too low, and misses). The 14 free-energy barriers to a layer's decomposition on metals were 51% off, mostly too high, which misses, and is no better than guessing one value for all (rev-vdW-DF2 was 50% off, and misses). The worst was four times too high, in a perfect layer that left its fragments no free site, and 3 more layers gave no value. The 10 chances that a precursor reacts at a collision were 4.2 decades off, too high in 8, which misses, and is no better than guessing one value for all (rev-vdW-DF2 was 4.0 decades off, too high in 8, and misses). About half of those references are our estimates from the dose that saturates a face, whereas the calculation is for its best site. The 12 chances that H₂ or CH₄ reacts at a collision with a metal were 1.6 decades off, too high in 12, which passes (rev-vdW-DF2 was 1.0 decades off, too high in 10, and passes). The 43 full layers' densities were 27% off, which misses. On metals the outcome was right for 42 of 43 molecules that react on heating, and 18 of 27 that leave whole, which misses. Another 5 of its slowest cases hadn't ended. No rate was checked for a precursor of Mo, Ru or Hf, on a native oxide, or for any precursor on a layer. The SiO₂ slab isn't in its lowest form. The values here count from the slab as it was prepared, unless they say otherwise.", "definitions": "Energies are electronic ones, in eV, with no zero-point term. A binding energy, a top and a reaction energy count from the surface and the molecule apart, and are negative where they lie lower. A reaction's top is its highest saddle, or what stands in for one, and its products may lie higher still. Its barrier is that top above the whole molecule's bound state, as it's given. No barrier was searched between that state and the gas or a path's start, so the desorption barrier is taken as the binding's size. A reaction's values are those of the site where its path was followed, and its product may lie lower at another. A table of the fastest reaction's rates takes each method's own fastest at each temperature. But on a layer each reaction's way in from the gas was followed too, and gives the top where it's the harder step. A layer's loss counts from the intact layer, with any co-reactant apart. It's that of one of the better-held molecules, so a weaker one may go sooner, and the last ones later. A method that has no value for it is given r²SCAN+rVV10's in the fates. Those and the uptakes are a freshly dosed layer's, before any co-reactant. A star marks what is bound to the surface, and ·H a molecule or ligand that has taken up a hydrogen.", "rates": {"about": "Rates are by transition-state theory, from each named method's energies on r²SCAN+rVV10's structures, with a value for each temperature. The spread is the range of the methods' logarithms. rev-vdW-DF2 and optB88-vdW are close kin, so their agreement shows little. Gases are ideal, with their translation, rigid rotation, symmetry number and spin. Calculated vibrations are r²SCAN+rVV10's harmonic ones, of the whole molecule and of the surface's light atoms that it engages. A small imaginary one counts as real, and any under 50 cm⁻¹ is raised to that. Vibrations from the clean face are r²SCAN+rVV10's harmonic ones for the same sort of state without the inhibitor, so they leave out any entropy that crowding takes. Estimated vibrations come from a rule of ours, which turns a gas's rigid motions into soft vibrations and is fitted to calculated ones, so their prefactors are only typical ones. On 919 calculated states, most of them outside that fit, it misses the free energy's thermal part by 12% on average (about 13-fold in a rate at 280 °C), and by far more with bulky ligands, so it's shifted to match a like calculated state where there is one. Every site is taken to cover 0.2 nm², to match the calculated one, to ignore its neighbours and to trap each molecule that strikes it while it's empty. Desorption follows from that by detailed balance. “At once” marks a constant over kT/h, about 10¹³ s⁻¹, where this theory fails and no spread is given. A reaction's rate is how fast an unreacted site is converted for good, if that were its only reaction. A product can fall back until its by-product leaves, or until a further step uses it up, which is assumed to take a second. Only the time that a site spends unreacted is counted, so a rate can exceed that step's. A reaction with no barrier, whose product lies below the bound molecule, is taken straight from the gas, with no wait as that molecule, so its rate is an upper limit. A layer's group that leaves as a molecule counts as lost only once it's in the gas. An H atom that splits off an arriving molecule on a metal is assumed not to return. The rate includes the wait for a molecule, so it can't exceed the collisions, and methods that all reach that limit may still differ on the barrier. Tunnelling, other conformers and a weakly bound molecule's free gliding are left out, so the spread isn't the whole error. These are single steps on an ideal face, and not rates of growth.", "celsius": [250, 400, 550], "pressures_Pa": {"precursor": 10, "inhibitor": 100, "co-reactant": 100}}, "surfaces": {"Mo(110)": {"is": "bare Mo(110)", "work_function_eV": {"r²SCAN+rVV10": 4.74}}, "SiO₂": {"is": "amorphous SiO₂ with 4.1 OH per nm²", "note": "This is one patch of 1.5 nm² of one glass, whose sites differ from each other and from other patches'. It has strained small rings, and hollows about 5 Å deep.", "slab's_band_edges_from_the_vacuum_eV": {"r²SCAN+rVV10": {"highest_filled": -8.15, "lowest_empty": -1.93}, "HSE06-D3(BJ)": {"highest_filled": -9.09, "lowest_empty": -1.75}}}}, "precursor_on_the_clean_surfaces": {"Mo(110)": {"cell": "1.12 nm², 64 atoms before the gas, 3×3 k-points and 510 eV", "doubts": ["Some of these results are doubtful; see the notes after them."], "whole_molecule": {"held_by": "4 bonds between its Mo and the face's Mo and 8 bonds between its Cl and the face's Mo", "shortest_distances_Å": {"its Mo to the face's Mo": 2.58, "its Cl to the face's Mo": 2.41}, "its_most_stretched_bond": "Mo–Cl, by 16%", "bader_charge_of_the_bound_molecule_e": -1.8, "binding_energy_eV": {"r²SCAN+rVV10": -6.78, "rev-vdW-DF2": -6.31, "optB88-vdW": -6.23, "spread": "0.55 eV (8%)"}, "vibrations": "calculated", "desorption": {"log10_prefactor_per_second_at_400_C": 17.4, "log10_rate_constant_per_second": {"r²SCAN+rVV10": [-46.6, -32.3, -23.3], "rev-vdW-DF2": [-42.0, -28.8, -20.4], "optB88-vdW": [-41.3, -28.2, -19.9], "spread": [5.3, 4.1, 3.4]}}}, "fastest_reaction_by_r²SCAN+rVV10_at_400_C": {"equation": "MoCl₅ → MoCl₄* + Cl*", "doubts": ["Some of these results are doubtful; see the notes after them."], "sort": "scission of its Mo–Cl bond", "bader_charge_of_the_gas's_atoms_at_its_end_e": -2.19, "reaction_energy_eV": {"r²SCAN+rVV10": -7.56, "rev-vdW-DF2": -6.98, "optB88-vdW": -6.85, "spread": "0.71 eV (9%)"}, "vibrations": "calculated", "notes_on_the_results": {"doubts": ["No barrier was found on the path to its product, so its rate is an upper limit."]}}, "log10_rate_of_the_fastest_reaction_per_site_per_second": {"r²SCAN+rVV10": [4.1, 4.1, 4.0], "rev-vdW-DF2": [4.1, 4.1, 4.0], "optB88-vdW": [4.1, 4.1, 4.0], "spread": [0.0, 0.0, 0.0]}, "notes_on_the_results": {"doubts": ["The search for poses also met a reacted state (MoCl₅ → MoCl₃* + Cl* + Cl*) at about -7.7 eV in r²SCAN+rVV10, below the bound molecule and every product on the surface that is given. No path to it is given, so the molecule may be held more firmly than these values and rates suggest."]}}, "SiO₂": {"cell": "1.45 nm², 101 atoms before the gas, 1×1 k-points and 540 eV", "whole_molecule": {"held_by": "1 bond between its Mo and the face's O and 1 hydrogen bond between its Cl and the face's H", "shortest_distances_Å": {"its Mo to the face's O": 2.28, "its Cl to the face's H": 2.11}, "bader_charge_of_the_bound_molecule_e": -0.04, "binding_energy_eV": {"r²SCAN+rVV10": -1.08, "rev-vdW-DF2": -0.9, "optB88-vdW": -1.18, "HSE06-D3(BJ)": -1.15, "spread": "0.28 eV (26%)"}, "vibrations": "calculated", "desorption": {"log10_prefactor_per_second_at_400_C": 17.6, "log10_rate_constant_per_second": {"r²SCAN+rVV10": [8.3, 10.4, 11.7], "rev-vdW-DF2": [10.0, 11.7, 12.8], "optB88-vdW": [7.4, 9.7, 11.1], "HSE06-D3(BJ)": [7.6, 9.9, 11.3], "spread": [2.6, 2.0, 1.7]}}}, "fastest_reaction_by_r²SCAN+rVV10_at_400_C": {"equation": "O–H* + MoCl₅ → O–MoCl₄* + HCl", "doubts": ["Some of these results are doubtful; see the notes after them."], "sort": "exchange of its Cl with the face's O–H", "lengths_at_its_top_Å": {"O–H, parting": 1.83, "H–Cl, forming": 1.31, "Mo–O, forming": 1.96}, "barrier_eV": {"r²SCAN+rVV10": 0.66, "rev-vdW-DF2": 0.6, "optB88-vdW": 0.56, "HSE06-D3(BJ)": 0.64, "spread": "0.10 eV (15%)"}, "top_eV": {"r²SCAN+rVV10": -0.41, "rev-vdW-DF2": -0.31, "optB88-vdW": -0.62, "HSE06-D3(BJ)": -0.51, "spread": "0.31 eV (76%)"}, "reaction_energy_with_the_by_product_in_the_gas_eV": {"r²SCAN+rVV10": -0.2, "rev-vdW-DF2": -0.15, "optB88-vdW": -0.4, "HSE06-D3(BJ)": -0.35, "spread": "0.25 eV (125%)"}, "the_same_with_the_product_settled_to_a_lower_form_which_the_rates_do_not_use_eV": {"r²SCAN+rVV10": -0.67, "rev-vdW-DF2": -0.5, "optB88-vdW": -0.65, "HSE06-D3(BJ)": -0.72, "spread": "0.22 eV (33%)"}, "desorption_barrier_of_the_by_product_eV": {"r²SCAN+rVV10": 0.34, "rev-vdW-DF2": 0.31, "optB88-vdW": 0.4, "HSE06-D3(BJ)": 0.37, "spread": "0.09 eV (26%)"}, "vibrations": "calculated", "log10_prefactor_per_second_at_400_C": 13.3, "notes_on_the_results": {"doubts": ["Another proposed path, which might be lower, came to nothing in DFT."]}}, "log10_rate_of_the_fastest_reaction_per_site_per_second": {"r²SCAN+rVV10": [3.1, 2.3, 1.8], "rev-vdW-DF2": [2.2, 1.6, 1.2], "optB88-vdW": [4.1, 3.7, 3.1], "HSE06-D3(BJ)": [3.8, 3.0, 2.4], "spread": [1.9, 2.1, 1.9]}, "other_reactions": [{"equation": "MoCl₅ → MoCl₄* + Cl*", "no_result": "DFT followed it, but its top, its product or its rate was unsound, so its values are left out. As calculated it wasn't clearly faster than those that are given, though it might be."}]}}, "inhibitor_on_the_clean_surfaces": {"Mo(110)": {"cell": "1.12 nm², 64 atoms before the gas, 3×3 k-points and 510 eV", "whole_molecule": {"held_by": "7 bonds between its C and the face's Mo and 2 bonds between its N and the face's Mo", "shortest_distances_Å": {"its C to the face's Mo": 2.12, "its N to the face's Mo": 2.11}, "its_most_stretched_bond": "C–C, by 8%", "bader_charge_of_the_bound_molecule_e": -1.12, "binding_energy_eV": {"r²SCAN+rVV10": -3.68, "rev-vdW-DF2": -3.39, "optB88-vdW": -3.26, "spread": "0.42 eV (11%)"}, "vibrations": "calculated", "desorption": {"log10_prefactor_per_second_at_400_C": 18.8, "log10_rate_constant_per_second": {"r²SCAN+rVV10": [-16.1, -8.3, -3.3], "rev-vdW-DF2": [-13.3, -6.1, -1.6], "optB88-vdW": [-12.0, -5.1, -0.7], "spread": [4.1, 3.2, 2.6]}}}, "fastest_reaction_by_r²SCAN+rVV10_at_400_C": {"equation": "IMe → C₅H₇N₂* + H*, by C–H scission", "doubts": ["Some of these results are doubtful; see the notes after them."], "sort": "scission of one of its C–H bonds", "lengths_at_its_top_Å": {"C–H, parting": 1.51}, "bader_charge_of_the_gas's_atoms_at_its_end_e": -1.9, "barrier_eV": {"r²SCAN+rVV10": 0.97, "rev-vdW-DF2": 0.94, "optB88-vdW": 1.01, "spread": "0.07 eV (7%)"}, "top_eV": {"r²SCAN+rVV10": -2.71, "rev-vdW-DF2": -2.45, "optB88-vdW": -2.25, "spread": "0.46 eV (17%)"}, "reaction_energy_eV": {"r²SCAN+rVV10": -4.09, "rev-vdW-DF2": -3.69, "optB88-vdW": -3.46, "spread": "0.63 eV (15%)"}, "vibrations": "calculated", "log10_prefactor_per_second_at_400_C": 12.9, "notes_on_the_results": {"doubts": ["By r²SCAN+rVV10 at 400 °C its H could return within a second, so its rate holds only if that H is carried off.", "Its reaction energy is that of a lower form of the product, to which no way was calculated."]}}, "log10_rate_of_the_fastest_reaction_per_site_per_second": {"r²SCAN+rVV10": [4.8, 5.3, 5.3], "rev-vdW-DF2": [5.0, 5.3, 5.3], "optB88-vdW": [4.6, 5.3, 5.3], "spread": [0.4, 0.0, 0.0]}}, "SiO₂": {"cell": "1.45 nm², 101 atoms before the gas, 1×1 k-points and 540 eV", "whole_molecule": "No adsorbed state in which it stays whole is given.", "fastest_reaction_by_r²SCAN+rVV10_at_400_C": {"equation": "O–H* + IMe → O* and (IMe·H)*", "doubts": ["Some of these results are doubtful; see the notes after them."], "sort": "protonation of its carbene by the face's O–H", "bader_charge_of_the_gas's_atoms_at_its_end_e": 0.66, "reaction_energy_eV": {"r²SCAN+rVV10": -2.14, "rev-vdW-DF2": -2.17, "optB88-vdW": -2.38, "HSE06-D3(BJ)": -2.19, "ωB97M-V": -2.01, "spread": "0.37 eV (17%)"}, "vibrations": "calculated", "notes_on_the_results": {"doubts": ["No barrier was found on the path to its product. By r²SCAN+rVV10 at 400 °C its product mostly falls back, so its rate rests on the assumed further step, and would be higher if that is quicker."]}}, "log10_rate_of_the_fastest_reaction_per_site_per_second": {"r²SCAN+rVV10": [5.4, 2.7, 0.0], "rev-vdW-DF2": [5.4, 3.0, 0.2], "optB88-vdW": [5.4, 4.5, 1.5], "HSE06-D3(BJ)": [5.4, 3.1, 0.3], "ωB97M-V": [5.2, 1.7, -0.8], "spread": [0.2, 2.8, 2.3]}, "notes_on_the_results": {"doubts": ["No bound state of the whole molecule was found, as the poses that DFT relaxed reacted."]}}}, "inhibitor_layers": {"Mo(110)": {"form": "a layer of C₅H₇N₂ from IMe, held by C–Mo and N–Mo bonds (IMe → C₅H₇N₂* + ½ H₂)", "molecules_in_the_cell": 4, "molecules_per_nm2": 2.6, "height_Å": 4.5, "bonds_to_the_face": {"C–Mo": {"for_each_molecule": 7.5, "mean_Å": 2.4}, "N–Mo": {"for_each_molecule": 1.5, "mean_Å": 2.15}}, "share_of_the_face_hidden_from_above": 0.88, "widest_opening_from_above_Å": 1.5, "widest_opening_with_one_missing_Å": 3.8, "energy_of_adding_the_first_eV": {"r²SCAN+rVV10": -3.37, "rev-vdW-DF2": -3.12, "optB88-vdW": -2.92, "spread": "0.45 eV (13%)"}, "loss_by_H₂": {"equation": "C₅H₇N₂* + H₂ → IMe + H*", "doubts": ["Some of these results are doubtful; see the notes after them."], "top_eV": {"r²SCAN+rVV10": 0.61, "rev-vdW-DF2": 0.67, "optB88-vdW": 0.69, "spread": "0.08 eV (13%)"}, "note": "In r²SCAN+rVV10 its top is crossed far faster than this, and the rate is set by the escape of what leaves.", "reaction_energy_with_the_by_product_adsorbed_eV": {"r²SCAN+rVV10": -0.88, "rev-vdW-DF2": -0.79, "optB88-vdW": -0.83, "spread": "0.09 eV (10%)"}, "reaction_energy_with_the_by_product_in_the_gas_eV": {"r²SCAN+rVV10": 2.07, "rev-vdW-DF2": 1.91, "optB88-vdW": 1.78, "spread": "0.29 eV (14%)"}, "the_same_with_the_product_settled_to_a_lower_form_which_the_rates_do_not_use_eV": {"r²SCAN+rVV10": 1.84, "rev-vdW-DF2": 1.67, "optB88-vdW": 1.53, "spread": "0.31 eV (17%)"}, "vibrations": "calculated", "notes_on_the_results": {"doubts": ["Its saddle is very loose, or another motion's.", "The layer is crowded, in that its weakest molecule gains 1.3 eV less than a lone one in r²SCAN+rVV10. Any one molecule's loss can relieve that, so a fast loss may only thin the layer."]}}}, "SiO₂": {"form": "a layer of C₅H₉N₂ from IMe, in place of some of the face's H (IMe + H* → C₅H₉N₂*)", "doubts": ["Some of these results are doubtful; see the notes after them."], "molecules_in_the_cell": 1, "molecules_per_nm2": 0.7, "height_Å": 2.6, "share_of_the_face_hidden_from_above": 0.25, "widest_opening_from_above_Å": 9.8, "face's_protons_left_in_the_cell": {"O–H": 5}, "energy_of_adding_the_first_eV": {"r²SCAN+rVV10": -2.24, "rev-vdW-DF2": -2.24, "optB88-vdW": -2.5, "HSE06-D3(BJ)": -2.26, "ωB97M-V": -2.17, "spread": "0.33 eV (15%)"}, "notes_on_the_results": {"doubts": ["The layer that we call full hides 25% of the face, not counting the face's own groups, and has an opening 9.8 Å wide. One more molecule can be added, and only our criterion on its energy stops the layer there."]}}}, "precursor_on_a_full_layer": {"Mo(110)": {"cell": "1.54 nm², with 144 atoms in the slab and its layer, 2×2 k-points and a cutoff of 510 eV", "not_searched": ["No further reaction was searched, since in the learned potential the precursor reacts freely with the face itself.", "The products of scission of its Mo–Cl bond didn't keep their bonds as DFT relaxed them."], "whole_molecule": {"held_by": "bonding of its Mo to an inhibitor's C and bonding of its Cl to the face's Mo", "shortest_distances_Å": {"its Cl to the face's Mo": 2.51, "its Mo to an inhibitor's C": 2.18}, "height_of_its_Mo_above_the_undisturbed_layer's_highest_heavy_atom_Å": -0.3, "bader_charge_of_the_bound_molecule_e": -1.6, "binding_energy_eV": {"r²SCAN+rVV10": -3.51, "rev-vdW-DF2": -2.76, "optB88-vdW": -3.02, "spread": "0.75 eV (21%)"}, "vibrations": "estimated", "desorption": {"log10_prefactor_per_second_at_400_C": 18.1, "log10_rate_constant_per_second": {"r²SCAN+rVV10": [-14.4, -7.2, -2.6], "rev-vdW-DF2": [-7.3, -1.6, 2.0], "optB88-vdW": [-9.8, -3.5, 0.4], "spread": [7.1, 5.6, 4.6]}}}, "fastest_reaction_by_r²SCAN+rVV10_at_400_C": {"equation": "MoCl₅ → its products* (Mo–Cl parted)", "doubts": ["Some of these results are doubtful; see the notes after them."], "sort": "the reaction of a pose as DFT relaxed it", "reaction_energy_eV": {"r²SCAN+rVV10": -2.81, "rev-vdW-DF2": -2.07, "optB88-vdW": -2.33, "spread": "0.74 eV (26%)"}, "vibrations": "estimated", "notes_on_the_results": {"doubts": ["No barrier was found on the path to its product. By r²SCAN+rVV10 at 400 °C its product mostly falls back, so its rate rests on the assumed further step, and would be higher if that is quicker.", "That nothing hinders its way from the gas is the learned potential's finding alone."]}}, "log10_rate_of_the_fastest_reaction_per_site_per_second": {"r²SCAN+rVV10": [-6.8, -5.3, -4.3], "rev-vdW-DF2": [-6.7, -5.2, -4.3], "optB88-vdW": [-6.7, -5.2, -4.3], "spread": [0.1, 0.1, 0.0]}}, "SiO₂": {"note": "These take the layer as given, though r²SCAN+rVV10 doesn't show it to stay at 400 or 550 °C.", "cell": "1.45 nm², with 116 atoms in the slab and its layer, 1×1 k-points and a cutoff of 540 eV", "doubts": ["Some of these results are doubtful; see the notes after them."], "not_searched": ["No attack on the inhibitor was searched, since none of the usual sorts suits it and this precursor.", "The clean face's reaction MoCl₅ → MoCl₄* + Cl* wasn't searched here."], "whole_molecule": {"held_by": "bonding of its Mo to the face's O and hydrogen bonding of its Cl to the face's H", "shortest_distances_Å": {"its Cl to the face's H": 2.16, "its Mo to the face's O": 1.88}, "height_of_its_Mo_above_the_undisturbed_layer's_highest_heavy_atom_Å": 0.6, "bader_charge_of_the_bound_molecule_e": -0.35, "binding_energy_eV": {"r²SCAN+rVV10": -2.2, "rev-vdW-DF2": -1.89, "optB88-vdW": -2.14, "HSE06-D3(BJ)": -2.28, "spread": "0.39 eV (18%)"}, "vibrations": "estimated", "desorption": {"log10_prefactor_per_second_at_400_C": 17.7, "log10_rate_constant_per_second": {"r²SCAN+rVV10": [-3.5, 1.2, 4.2], "rev-vdW-DF2": [-0.4, 3.6, 6.2], "optB88-vdW": [-2.9, 1.7, 4.6], "HSE06-D3(BJ)": [-4.3, 0.7, 3.7], "spread": [3.9, 2.9, 2.5]}}}, "fastest_reaction_by_r²SCAN+rVV10_at_400_C": {"equation": "O–H* + MoCl₅ → O–MoCl₄* + HCl", "sort": "exchange of its Cl with the face's O–H", "lengths_at_its_top_Å": {"O–H, parting": 1.34, "H–Cl, forming": 1.45, "Mo–O, forming": 2.02}, "barrier_eV": {"r²SCAN+rVV10": 2.0, "rev-vdW-DF2": 1.76, "optB88-vdW": 1.8, "HSE06-D3(BJ)": 2.02, "spread": "0.26 eV (13%)"}, "top_eV": {"r²SCAN+rVV10": -0.2, "rev-vdW-DF2": -0.12, "optB88-vdW": -0.34, "HSE06-D3(BJ)": -0.27, "spread": "0.22 eV (110%)"}, "reaction_energy_with_the_by_product_in_the_gas_eV": {"r²SCAN+rVV10": -0.44, "rev-vdW-DF2": -0.38, "optB88-vdW": -0.56, "HSE06-D3(BJ)": -0.68, "spread": "0.30 eV (68%)"}, "desorption_barrier_of_the_by_product_eV": "The products lie under 0.1 eV higher apart than where the path ended, which may be a strained state.", "vibrations": "calculated and from the clean face and estimated", "log10_prefactor_per_second_at_400_C": 13.2}, "log10_rate_of_the_fastest_reaction_per_site_per_second": {"r²SCAN+rVV10": [-6.1, -1.8, 0.5], "rev-vdW-DF2": [-3.8, -0.2, 0.3], "optB88-vdW": [-4.2, -0.3, 1.5], "HSE06-D3(BJ)": [-6.3, -1.9, 0.7], "spread": [2.5, 1.7, 1.2]}, "notes_on_the_results": {"doubts": ["A proton of the surface has already moved in the bound state, from which no path was searched, so a barrier from it is an upper limit, and a rate that waits on it a lower one.", "Other bonds changed too, or an inhibitor was pushed up, and the energies include that."]}}}, "precursor_on_a_layer_with_one_molecule_missing": {"Mo(110)": {"cell": "1.54 nm², with 130 atoms in the slab and its layer, 2×2 k-points and a cutoff of 510 eV", "not_searched": ["No further reaction was searched, since in the learned potential the precursor reacts freely with the face itself."], "whole_molecule": {"held_by": "bonding of its Mo to the face's Mo and bonding of its Cl to the face's Mo", "shortest_distances_Å": {"its Mo to the face's Mo": 2.6}, "height_of_its_Mo_above_the_undisturbed_layer's_highest_heavy_atom_Å": -1.2, "bader_charge_of_the_bound_molecule_e": -2.19, "binding_energy_eV": {"r²SCAN+rVV10": -5.79, "rev-vdW-DF2": -5.27, "optB88-vdW": -5.15, "spread": "0.64 eV (11%)"}, "vibrations": "estimated", "desorption": {"log10_prefactor_per_second_at_400_C": 18.1, "log10_rate_constant_per_second": {"r²SCAN+rVV10": [-36.4, -24.2, -16.5], "rev-vdW-DF2": [-31.4, -20.3, -13.4], "optB88-vdW": [-30.3, -19.5, -12.7], "spread": [6.1, 4.7, 3.8]}}}, "fastest_reaction_by_r²SCAN+rVV10_at_400_C": {"equation": "MoCl₅ → its products* (Mo–Cl parted)", "doubts": ["Some of these results are doubtful; see the notes after them."], "sort": "the reaction of a pose as DFT relaxed it", "reaction_energy_eV": {"r²SCAN+rVV10": -6.22, "rev-vdW-DF2": -5.7, "optB88-vdW": -5.66, "spread": "0.56 eV (9%)"}, "vibrations": "estimated", "notes_on_the_results": {"doubts": ["No barrier was found on the path to its product, so its rate is an upper limit.", "That nothing hinders its way from the gas is the learned potential's finding alone."]}}, "log10_rate_of_the_fastest_reaction_per_site_per_second": {"r²SCAN+rVV10": [4.1, 4.1, 4.0], "rev-vdW-DF2": [4.1, 4.1, 4.0], "optB88-vdW": [4.1, 4.1, 4.0], "spread": [0.0, 0.0, 0.0]}, "other_reactions": [{"equation": "MoCl₅ → MoCl₄* + Cl*", "r²SCAN+rVV10": {"top_eV": -5.75, "reaction_energy_eV": -5.92}, "notes_on_the_results": {"doubts": ["At 400 °C its product mostly falls back."]}}]}, "SiO₂": "The cell holds one molecule, so this is the clean surface."}, "comparison": {"about": "These are calculated steps on ideal slabs, and no forecast of whether or where a film grows, even where the methods agree. A rule that we built on such steps called 22 of 50 published cases of selective deposition rightly (44%), where always saying “no selectivity” gets 25. What follows comes from the same states as the rates above. The precursor's uptake is how often an empty site gains it for at least a second. Where the bound molecule stays that long, every collision is assumed to count, less any that a calculated saddle before that state turns back. Otherwise it's the collisions times the chance of its likeliest reaction that leaves its central atom there. It has a range where a product can fall back or carry that atom off, or where the whole molecule, if it ignored its neighbours, would fill most sites but leaves within a second, as the further step that uses that state up takes a second or no time. Where r²SCAN+rVV10 has a by-product leave within that second, its calculated exit is the further step, and gives no range. By our own criterion the inhibitor stays where a lone molecule takes the layer's form within 100 s at 100 Pa, and then can't return to the gas within a second. A form that loses an H to a metal, or an acidic one to a bare metallic nitride's N or a metal's adsorbed O (whose hop to the metal is assumed), stays instead unless it's over 0.2 eV uphill in free energy, with that H adsorbed or gone as H₂ at 0.1 Pa, and always where we lack the H's energy. The layer is then taken to be complete, unless heat removes one of its molecules, or takes one over the top of a scission on a metal (other than a β hydrogen's), within a second, which may only thin it, and the precursor then has no rate. Nor has it where a form that wouldn't last crosses such a top, or loses one of two fragments other than H, sooner than it returns to the gas. Otherwise, where no form stays the surface is taken to be clean, though a few molecules may still break there, and where only another form does, whose layer wasn't calculated, the precursor has no rate. A layer is full by our own cut-off on what a further molecule gains, and a missing molecule's site is as it was before the inhibitor came. Further bonds, cross-links and reactions of a molecule's leftover ligands are left out, and only a few sorts of loss were searched. A form that has given off a by-product is assumed not to return, though on a hydroxylated oxide it might, by taking a neighbouring OH's proton.", "the_inhibitor's_fate": {"Mo(110)": {"note": "These leave out its decomposition, which has no calculated rate.", "r²SCAN+rVV10": ["stays unless it decomposes", "stays unless it decomposes", "stays unless it decomposes"], "rev-vdW-DF2": ["stays unless it decomposes", "stays unless it decomposes", "stays unless it decomposes"], "optB88-vdW": ["stays unless it decomposes", "stays unless it decomposes", "stays unless it decomposes"]}, "SiO₂": {"note": "These leave out its decomposition, which has no calculated rate.", "r²SCAN+rVV10": ["stays", "doesn't stay", "doesn't stay"], "rev-vdW-DF2": ["stays", "doesn't stay", "doesn't stay"], "optB88-vdW": ["stays", "has no known fate (its layer's energies and a lone molecule's disagree)", "doesn't stay"], "HSE06-D3(BJ)": ["stays", "doesn't stay", "doesn't stay"], "ωB97M-V": ["stays", "doesn't stay", "doesn't stay"]}}, "log10_of_the_precursor's_uptake_on_Mo(110)_over_that_on_SiO₂": {"without the inhibitor": {"r²SCAN+rVV10": [1.0, 1.8, 2.2], "rev-vdW-DF2": [2.0, 2.5, 2.8], "optB88-vdW": [0.0, 0.4, 1.0], "spread": [2.0, 2.1, 1.8]}}, "at_400_C": {"the inhibitor": "By r²SCAN+rVV10, on Mo(110) the inhibitor stays unless it decomposes, and on SiO₂ it doesn't stay. On Mo(110) no rate is given for the layer's loss by heat. By optB88-vdW, on SiO₂ it has no known fate (its layer's energies and a lone molecule's disagree). The film's own surface is like Mo(110), so in this model further doses of the inhibitor would fare on the film as they do there.", "without the inhibitor": "By r²SCAN+rVV10, on Mo(110) the precursor binds by 6.8 eV and stays, and is assumed to be taken up at every collision, which is an upper limit, as any barrier on its way in is left out. On SiO₂ the precursor is taken up by reacting (O–H* + MoCl₅ → O–MoCl₄* + HCl), at about 10^2 s⁻¹. On SiO₂ that reaction may have an easier way than the one that is given, so the rate may be too low. Its calculated uptake is at least tenfold faster on Mo(110) by r²SCAN+rVV10 and rev-vdW-DF2, but within tenfold on the two by optB88-vdW. It's over 1 s⁻¹ on both by all 3 methods."}}}